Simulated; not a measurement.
{"conductor": "WC (WC type)", "space_group": "P-6m2 (187)", "shape": "a free-standing wire along [10-10]", "atoms_in_the_bare_cut's_repeat": "W27C27", "nominal_diameter_nm_at_r²SCAN's_lattice": 1.19, "series": ["The wires of WC (WC type) along [10-10]", "Conductors' bare wires of about 1.25 nm in diameter"], "about": "The ballistic conductance counts the channels that are open along the current, with the atoms at rest. It's the most that this perfect periodic structure could pass, with ideal contacts, and isn't a resistivity: a real line conducts far less once it's longer than a mean free path, and roughness can scatter its surface's states most.", "method": "Plane-wave PAW DFT in VASP, in r²SCAN, PBEsol and RPBE, at 450 eV, with the datasets C and W_sv, about 11 Å of vacuum and no dipole correction. The structure is r²SCAN's, and in PBEsol and RPBE it's scaled evenly to that method's own bulk volume, without being relaxed again. The self-consistent run, which gives the work function, has a Gaussian smearing of 0.06 eV, and k-points that span 60 Å or more. In its fixed potential we took the bands and their slopes at 48 k-points in r²SCAN, on a mesh that is 3 times as fine near the Fermi level. Our own script then continued each level linearly across its cell of that mesh, found the chemical potential at 300 K, and averaged the number of open channels over the electrons' energies. The bulk's values are calculated likewise, along the same direction. The nominal diameter and cross-section are those of a cylinder that holds the conductor's atoms at the bulk's mean volume for an atom. The excess energy is at 0 K, over as much of the bulk crystal as its atoms make. 1 fΩ m² is 10⁻¹⁵ Ω m², and one quantum is 77.5 µS.", "structure_found_by": "Of the round cuts of about this diameter through the crystal, we took the one that breaks the fewest bonds for its girth and keeps near the formula, by a count of bonds and not by DFT. It keeps r²SCAN's bulk lattice along its axis, in the shortest repeat. PBEsol relaxed all its atoms, both as cut and from a shaken start with no symmetry. The shaken one ended no lower, to within 14 meV, so r²SCAN then relaxed the other. Longer repeats and other packings weren't searched, so it needn't be the lowest form, and a real wire might reconstruct or break up. r²SCAN's relaxation has 0.1 eV of smearing, and k-points that span 40 Å or more. With those it also tried a start with parallel moments and one with mixed signs. The cell is 0.038 eV lower with moments, so it was relaxed again with them, and the other methods start from those. Each method's final run also started from larger moments, whose state is taken, with no further relaxation, if it's over 3 meV lower. Another magnetic order may be lower still.", "tests": "Our sums gave free electrons' exact conductance within 1% in one, two and three dimensions, but they can miscount at a node or a small gap, usually upwards, unless the mesh there is very fine. Several metals' bulk conductances are within about 1% of those that a second code, our DFT code, gave by another method, and CoSi's and CuAl2's within 3%. A finer mesh moved most tested bulks' by at most about 1%. In six wires, of Cu, Ru, Mo, NiAl, CoSi and NbAs, a cutoff of 600 eV, 5 Å more vacuum or denser k-points in the self-consistent run moved r²SCAN's conductance by at most 1.3%, its excess energy by 0.2% and its work function by 0.09 eV (2%). Two other settings matter more. ", "lab_check": "The conductance hasn't been checked against measurements. The work functions missed our check, on 24 clean faces of ten elements, in films of 1.5 nm or more, against Derry, Kern and Worth's recommended values (as arXiv:1902.07811 quotes them). On average r²SCAN's were 0.28 eV (5.9%) off, PBEsol's 0.20 eV (4.2%) and RPBE's 0.41 eV (8.7%), mostly too low, where our mark was 5%. Their changes between faces were 38 to 43% off, against a mark of 35%, though about 89% had the right sign.", "doubts": ["Some of these results are doubtful; see the notes after them."], "results": {"r²SCAN": {"ballistic_conductance_along": {"[10-10]": {"in_quanta_of_2e2_over_h": 2.29, "per_area_of_the_cross_section_per_fOhm_m2": 0.159, "the_bulk's_per_fOhm_m2": 0.264, "over_the_bulk's": 0.601, "quanta_with_the_chemical_potential_shifted_by_eV": {"-0.2": 2.68, "-0.1": 2.59, "+0.1": 3.21, "+0.2": 3.33}, "percent_in_the_up_spin": 50, "conductivity_over_the_bulk's_if_all_states_had_one_lifetime": 0.178}}, "density_of_states_at_the_chemical_potential_per_eV_and_atom_of_the_conductor": 0.263, "the_bulk's_density_of_states": 0.135, "work_function_eV": 4.39, "excess_energy_eV_per_atom": 0.971, "excess_energy_per_nominal_surface_J_m2": 4.44, "moments_in_the_atoms'_spheres_muB": {"least": -0.02, "most": 0.25, "sum": 1.1}}, "PBEsol": {"lengths_scaled_by": 0.9952, "ballistic_conductance_along": {"[10-10]": {"in_quanta_of_2e2_over_h": 2.77, "per_area_of_the_cross_section_per_fOhm_m2": 0.194, "the_bulk's_per_fOhm_m2": 0.303, "over_the_bulk's": 0.64, "quanta_with_the_chemical_potential_shifted_by_eV": {"-0.2": 2.31, "-0.1": 2.72, "+0.1": 2.81, "+0.2": 3.04}, "percent_in_the_up_spin": 49, "conductivity_over_the_bulk's_if_all_states_had_one_lifetime": 0.127}}, "density_of_states_at_the_chemical_potential_per_eV_and_atom_of_the_conductor": 0.488, "the_bulk's_density_of_states": 0.15, "work_function_eV": 4.48, "excess_energy_eV_per_atom": 1.011, "excess_energy_per_nominal_surface_J_m2": 4.66, "moments_in_the_atoms'_spheres_muB": {"least": 0.0, "most": 0.11, "sum": 0.39}}, "RPBE": {"lengths_scaled_by": 1.0065, "ballistic_conductance_along": {"[10-10]": {"in_quanta_of_2e2_over_h": 2.57, "per_area_of_the_cross_section_per_fOhm_m2": 0.176, "the_bulk's_per_fOhm_m2": 0.275, "over_the_bulk's": 0.641, "quanta_with_the_chemical_potential_shifted_by_eV": {"-0.2": 2.4, "-0.1": 2.7, "+0.1": 3.13, "+0.2": 3.32}, "percent_in_the_up_spin": 47, "conductivity_over_the_bulk's_if_all_states_had_one_lifetime": 0.143}}, "density_of_states_at_the_chemical_potential_per_eV_and_atom_of_the_conductor": 0.42, "the_bulk's_density_of_states": 0.151, "work_function_eV": 4.27, "excess_energy_eV_per_atom": 0.865, "excess_energy_per_nominal_surface_J_m2": 3.9, "moments_in_the_atoms'_spheres_muB": {"least": 0.0, "most": 0.18, "sum": 0.69}}}, "agreement_on_the_conductance_per_area": {"[10-10]": {"range_across_methods_as_percent_of_their_mean": 20, "it_is": "below the bulk's in every method"}}, "inside_the_wire": {"about": "In r²SCAN. The shares of the conductance along [10-10] weigh each state by its projections on the atoms' spheres, which favour d orbitals.", "a_bond_joins_atoms_of_the_ideal_cut_within_A": 2.64, "percent_of_the_bulk's_bonds_lost": 19, "mean_change_in_a_bond's_length_percent": -2.1, "widest_distance_across_between_nuclei_A": 11.3, "percent_of_atoms_that_lost_a_bond": 52, "percent_of_the_conductance_on_those": 69}, "structure_in_r²SCAN": {"repeat_A": [[5.0513, 0.0, 0.0]], "currents'_directions": {"[10-10]": [1.0, 0.0, 0.0]}, "atoms_A": [["C", 3.362, 6.258, 9.386], ["W", -0.018, 4.825, 9.39], ["C", 0.83, 6.251, 10.821], ["W", 2.501, 4.831, 10.834], ["C", 0.827, 6.273, 7.936], ["W", -0.004, 7.665, 9.379], ["W", 2.522, 4.843, 7.929], ["W", 2.529, 7.665, 10.814], ["C", 3.345, 3.443, 9.401], ["C", 3.328, 6.307, 12.274], ["C", 0.815, 3.452, 10.83], ["W", 2.536, 7.674, 7.942], ["W", -0.017, 4.855, 12.288], ["C", 0.819, 3.446, 7.927], ["W", -0.002, 7.665, 12.24], ["C", 3.381, 6.286, 6.47], ["C", 3.365, 9.106, 9.397], ["W", -0.011, 4.9, 6.466], ["C", 3.338, 3.465, 12.305], ["C", 0.867, 9.09, 10.825], ["C", 0.848, 9.109, 7.971], ["W", -0.012, 7.695, 6.49], ["W", 0.003, 1.939, 9.344], ["W", 2.528, 1.944, 10.897], ["C", 0.822, 6.325, 13.762], ["C", 3.404, 3.5, 6.536], ["W", 2.5, 4.949, 13.76], ["C", 3.434, 9.095, 12.197], ["W", 2.517, 1.988, 7.909], ["W", 2.565, 7.775, 13.695], ["W", -0.018, 2.015, 12.333], ["C", 0.872, 3.539, 13.681], ["C", 3.399, 9.146, 6.575], ["W", 0.022, 10.455, 9.405], ["C", 1.007, 6.32, 5.199], ["W", 2.352, 4.805, 5.147], ["W", 2.624, 10.448, 10.864], ["W", -0.033, 2.158, 6.417], ["W", 2.569, 10.461, 8.007], ["W", 2.382, 7.826, 5.172], ["C", 0.709, 9.115, 13.762], ["C", 3.293, 0.873, 9.355], ["C", 1.021, 3.344, 5.219], ["C", 0.766, 0.886, 10.898], ["W", 0.064, 10.386, 12.187], ["C", 3.446, 6.382, 15.009], ["W", 2.478, 2.212, 13.833], ["C", 0.888, 0.895, 7.61], ["W", -0.182, 4.833, 15.091], ["W", -0.006, 10.439, 6.639], ["C", 1.001, 9.237, 5.358], ["W", -0.083, 7.752, 14.964], ["C", 3.399, 0.935, 12.637], ["C", 3.509, 3.421, 15.023]], "their_moments_muB": [0.0, 0.0, 0.0, 0.01, 0.0, 0.0, 0.01, 0.0, 0.0, 0.0, 0.0, 0.0, 0.0, 0.0, 0.0, 0.0, 0.0, -0.02, 0.0, 0.0, 0.0, 0.06, 0.0, -0.02, 0.0, 0.0, 0.0, 0.0, 0.0, 0.04, 0.0, 0.0, 0.0, 0.0, 0.0, -0.04, 0.02, 0.04, 0.24, 0.13, 0.0, 0.02, 0.0, 0.0, 0.02, -0.02, 0.1, 0.0, 0.16, 0.15, 0.02, 0.06, 0.0, -0.02]}, "notes_on_the_results": {"doubts": ["It has moments in r²SCAN, unlike the bulk in these runs. r²SCAN tends to overestimate a metal's moments, so they may be too large or spurious."]}, "run_times": ["r²SCAN relaxation of a bulk crystal, in VASP, 2 runs (2 atoms): 16 to 41 s each on 16 vCPUs (AMD EPYC, Intel Xeon).", "r²SCAN bands of a bulk crystal, in VASP (2 atoms): 1,062 s on 16 vCPUs (AMD EPYC).", "PBEsol relaxation of a bulk crystal, in VASP, 2 runs (2 atoms): 11 to 50 s each on 16 vCPUs (AMD EPYC, Intel Xeon).", "PBEsol bands of a bulk crystal, in VASP (2 atoms): 257 s on 16 vCPUs (AMD EPYC).", "RPBE relaxation of a bulk crystal, in VASP, 2 runs (2 atoms): 10 to 38 s each on 16 vCPUs (AMD EPYC, Intel Xeon).", "RPBE bands of a bulk crystal, in VASP (2 atoms): 310 s on 16 vCPUs (AMD EPYC).", "PBEsol relaxation of a wire, in VASP, 2 runs (54 atoms): 2,354 to 4,343 s each on 32 vCPUs (AMD EPYC, Intel Xeon).", "r²SCAN relaxation of a wire, in VASP, 2 runs (54 atoms): 2,206 to 4,502 s each on 32 vCPUs (AMD EPYC).", "r²SCAN single point of a wire, in VASP, 3 runs (54 atoms): 1,564 to 2,380 s each on 32 vCPUs (AMD EPYC).", "r²SCAN bands of a wire, in VASP (54 atoms): 17,323 s on 32 vCPUs (Intel Xeon).", "r²SCAN single point of a bulk crystal, in VASP (2 atoms): 114 s on 16 vCPUs (AMD EPYC).", "PBEsol bands of a wire, in VASP (54 atoms): 8,986 s on 32 vCPUs (Intel Xeon).", "PBEsol single point of a wire, in VASP (54 atoms): 1,810 s on 32 vCPUs (AMD EPYC).", "PBEsol single point of a bulk crystal, in VASP (2 atoms): 26 s on 16 vCPUs (Intel Xeon).", "RPBE bands of a wire, in VASP (54 atoms): 10,611 s on 32 vCPUs (AMD EPYC).", "RPBE single point of a wire, in VASP (54 atoms): 1,790 s on 32 vCPUs (AMD EPYC).", "RPBE single point of a bulk crystal, in VASP (2 atoms): 47 s on 16 vCPUs (AMD EPYC)."]}